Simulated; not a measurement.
{"formula": "BiOAt", "space_group": "P4/nmm", "property": "spin–orbit splittings at the band edges", "method": {"name": "r²SCAN with spin–orbit coupling", "program": "dft", "known_error": "In our tests on 11 semiconductors with no atom heavier than tellurium, r²SCAN's split-off energies were typically 5% under the measured ones (in Carrier and Wei, arXiv:cond-mat/0403409), while its gaps are usually too narrow, and its spin splittings have had only one test against measurement (Sakano et al., arXiv:1205.3005)."}, "notes": ["The bands, and so the gap, were made self-consistent with spin–orbit coupling, with no atom moved.", "The crystal has an inversion, which with time reversal keeps every level twofold, so no band's spins are split.", "Coordinates of k are in the reciprocal axes of the conventional cell.", "The remaining notes are on the crystal's structure and ground state.", "Nearly all the compounds of At from which the hull is built are copies of like elements' compounds, so a missing competing phase is likelier than usual.", "Spin–orbit coupling, left out unless a result names it, is strong in At. In our r²SCAN tests it raised four astatides' formation energies by 0.2 eV per At atom, lowered KAtF₄'s by as much, and narrowed the astatides' gaps by up to 0.9 eV.", "The ground state's two gaps alone don't show whether spin–orbit coupling has inverted the bands.", "The gap in r²SCAN+rVV10 is typically 20 to 30% too narrow, by our tests.", "With spin–orbit coupling a gap in r²SCAN+rVV10 is usually too narrow, unless the bands are inverted, so it needn't be nearer the real one than the gap without."], "caution": "Some of these results are doubtful; see the notes after them.", "values": {"r²SCAN_gap_without_the_coupling_eV": 1.21, "r²SCAN_gap_with_the_coupling_eV": 0.47, "valence_top_at": "Z", "conduction_bottom_at": "near k = (0, 0, 0.23)", "valence_spin_splitting_meV": 0, "valence_spin_splitting_coefficient_α_eV_Å": 0, "conduction_spin_splitting_meV": 0, "conduction_spin_splitting_coefficient_α_eV_Å": 0}, "structure": {"origin_choice": 2, "cell": {"a": 4.024, "c": 9.531}, "sites": [["Bi", "2c", 0.25, 0.25, 0.1265], ["O", "2a", 0.75, 0.25, 0], ["At", "2c", 0.25, 0.25, 0.6687]], "relaxed_in": "r²SCAN+rVV10", "starting_structure": "a guess, made by putting other elements into another crystal's structure, with its cell estimated from like compounds, by learned potentials and a fit to DFT's volumes"}, "ground_state": {"method": "r²SCAN+rVV10", "program": "dft", "energy_above_hull_meV_per_atom": 0, "magnetic_order": "none"}, "notes_on_the_results": {"notes": ["In so narrow a gap the coupling may have inverted the bands, which this calculation doesn't check.", "Without the coupling, neither edge is a threefold level that lies clear of the other bands, so no split-off energy is given."]}, "run_times": {"this_property": ["r²SCAN single point, 2 runs (6 atoms): 4 s (64 k-points) and 6 s (256 k-points) on 4 vCPUs (AMD EPYC).", "r²SCAN single point with band energies, 3 runs (6 atoms, 64 k-points): from 4 s (bands at 17 k-points) to 16 s (bands at 56 k-points) on 4 vCPUs, summing to 25 s.", "r²SCAN+SOC single point with band energies (6 atoms, 64 k-points, with a search for the band edges over many further k-points): 52 s on 16 vCPUs (AMD EPYC).", "Together these used 16 vCPU-minutes."]}}